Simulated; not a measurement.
{"series": "RuCl(CO)3*, on the clean faces of conductors", "what_changes": "the face", "about": "These values are gathered from the members' own records, and the series may have further members that aren't given here. A pair of members is compared in the methods that have both. The methods disagree on it if two put it in opposite orders, each by more than any stated margin, and it's otherwise too close to tell if one is within that margin. Signs are counted likewise. A percentage is null where the mean size is within the margin. Agreement between methods doesn't show that they're right.", "quantities": [{"quantity": "the energy of Ru(solid) + 3 CH4(g) + 3 H2O(g) + HCl(g) → RuCl(CO)3* + 9.5 H2(g), in eV", "methods_and_checks": ["Plane-wave PAW DFT. rev-vdW-DF2 made the structures and vibrations, from starts that learned potentials proposed, and r²SCAN+rVV10, optB88-vdW and RPBE are single points on those structures. optB88-vdW is close kin to rev-vdW-DF2, so their agreement shows little, and RPBE has no dispersion, so it binds large fragments too weakly. A star marks what is adsorbed. Each fragment is alone in its cell on a clean face, where a film that grows is crowded and rough. Energies are electronic, with no zero-point energy unless they say so. Against 9 binding energies of H, O and small molecules on Ru, Rh and Ir, derived from measurements, the mean absolute error was 0.33 eV (29% of the mean size) in rev-vdW-DF2, 0.49 (43%) in r²SCAN+rVV10, 0.33 (29%) in optB88-vdW and 0.29 (25%) in RPBE. In rev-vdW-DF2, all of them were too strong. RPBE's error is mostly that of NH₃ and two alkanes, which it binds too weakly or not at all. In rev-vdW-DF2, 7 differences between them of over 0.2 eV (0.61 on average) were 25% off, and 100% had the right sign. So rev-vdW-DF2 missed our pass mark (0.2 eV and 25%, with differences under 50% off and 85% right in sign). Trends between faces are barely tested. No measured case had a halogen, a precursor or a large ligand, or was on Mo or a compound. In all 26 whole reactions that were checked against tabulated enthalpies (of metal halides, carbonyls and RuO₄), all four methods put the way from the gaseous precursor to the film too far uphill, by a mean 1.6 to 1.9 eV a molecule (47% to 57% of the mean size). Their spread doesn't show this error, and how it's shared among the steps is unknown."], "members": [{"member": "CsCl-type RuSi(110)", "note": "In DFT 1 of its 6 starts didn't stay whole, and the lowest of those became RuCl(CO)2* + CO*, so this minimum may be a high and short-lived one, whose energy is no guide to how strongly the face binds it.", "rev-vdW-DF2": 3.49, "r²SCAN+rVV10": 4.04, "optB88-vdW": 3.16, "RPBE": 5.0}, {"member": "Ru(0001)", "note": "It has a ligand that touches its Ru only by another atom than the usual C, which is 2.65 Å away.", "rev-vdW-DF2": 2.05, "r²SCAN+rVV10": 2.3, "optB88-vdW": 1.8, "RPBE": 3.95}, {"member": "RuAl(100)", "note": "In DFT 1 of its 5 starts didn't stay whole, and the lowest of those became Ru(CO)3* + Cl*, so this minimum may be a high and short-lived one, whose energy is no guide to how strongly the face binds it.", "rev-vdW-DF2": 2.75, "r²SCAN+rVV10": 3.43, "optB88-vdW": 2.37, "RPBE": 4.03}, {"member": "RuAl(110)", "rev-vdW-DF2": 1.79, "r²SCAN+rVV10": 1.91, "optB88-vdW": 1.7, "RPBE": 3.83}], "agreement": {"margin": 0.05, "all methods but RPBE": {"on_each_member's_sign": {"agree": 4, "disagree": 0}, "on_each_pair's_order": {"agree": 6, "disagree": 0}}, "all methods": {"on_each_member's_sign": {"agree": 4, "disagree": 0}, "on_each_pair's_order": {"agree": 6, "disagree": 0}}, "r²SCAN+rVV10 against rev-vdW-DF2": {"on_each_member's_sign": {"agree": 4, "disagree": 0}, "on_each_pair's_order": {"agree": 6, "disagree": 0}, "mean_difference": 0.4, "mean_absolute_difference_as_percent_of_the_mean_size": 15.9, "mean_absolute_difference_in_changes_between_members_as_percent_of_their_mean_size": 34.1}, "optB88-vdW against rev-vdW-DF2": {"on_each_member's_sign": {"agree": 4, "disagree": 0}, "on_each_pair's_order": {"agree": 6, "disagree": 0}, "mean_difference": -0.262, "mean_absolute_difference_as_percent_of_the_mean_size": 10.4, "mean_absolute_difference_in_changes_between_members_as_percent_of_their_mean_size": 16.4}, "RPBE against rev-vdW-DF2": {"on_each_member's_sign": {"agree": 4, "disagree": 0}, "on_each_pair's_order": {"agree": 6, "disagree": 0}, "mean_difference": 1.68, "mean_absolute_difference_as_percent_of_the_mean_size": 66.8, "mean_absolute_difference_in_changes_between_members_as_percent_of_their_mean_size": 46.0}}}]}